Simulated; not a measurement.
{"series": "SiHCl3* → SiHCl2* + Cl* on CsCl-type RuSi(110)", "what_changes": "the layer that covers the face", "about": "These values are gathered from the members' own records, and the series may have further members that aren't given here. A pair of members is compared in the methods that have both. The methods disagree on it if two put it in opposite orders, each by more than any stated margin, and it's otherwise too close to tell if one is within that margin. Signs are counted likewise. A percentage is null where the mean size is within the margin. Agreement between methods doesn't show that they're right.", "quantities": [{"quantity": "the top above the free molecule, in eV", "methods_and_checks": ["Plane-wave PAW DFT. rev-vdW-DF2 made the structures and vibrations, from starts that learned potentials proposed, and r²SCAN+rVV10, optB88-vdW and RPBE are single points on those structures. optB88-vdW is close kin to rev-vdW-DF2, so their agreement shows little. RPBE has no dispersion, so it binds large fragments too weakly, to the slab and to each other. A star marks what is adsorbed. Energies are electronic, with no zero-point energy unless they say so. PET-MAD ran with D3 dispersion. A covered cell keeps its whole layer, and no barrier to getting through that is counted. Against 15 barriers of small molecules on Ru, Rh, Ir and NiAl, derived from measurements (three are those of functionals that match molecular beams, one of them RPBE), the mean absolute error was 0.41 eV (46% of the mean size) in rev-vdW-DF2, 0.50 (55%) in r²SCAN+rVV10, 0.35 (39%) in optB88-vdW and 0.16 (18%) in RPBE. On average rev-vdW-DF2 put the 7 from the gas 0.56 eV (77%) too low, the 5 splittings on the surface 0.29 eV (31%) too low and the 3 recombinations 0.28 eV (22%) too high. In rev-vdW-DF2, 29 differences between them of over 0.2 eV (0.87 on average) were 58% off, and 86% had the right sign. So rev-vdW-DF2 missed our pass mark (0.2 eV and 25%, with differences under 50% off and 85% right in sign). RPBE met it. Trends between faces are barely tested. No measured case had a halogen, a precursor or a large ligand, or was on Mo or a silicide. That check is of clean faces. Among spectators only two values were checked, water's binding among O on Ru and CO's barrier to burning among O on Rh (with 0.44 of a layer, against the measured 0.5), and the mean absolute error was 0.18 eV (20% of the mean size) in rev-vdW-DF2, 0.33 (37%) in r²SCAN+rVV10, 0.18 (21%) in optB88-vdW and 0.27 (30%) in RPBE. These are too few for a pass."], "members": [{"member": "none", "note": "The reactants are still whole on both sides of this saddle, so it only changes how they're bound.", "rev-vdW-DF2": 0.23, "r²SCAN+rVV10": 0.17, "optB88-vdW": 0.23, "RPBE": 1.49}, {"member": "tmm*, 2 in the cell, or 2.1 a nm² (tmm is trimethylenemethane, C4H6)", "note": "Its own record lists doubts.", "rev-vdW-DF2": 0.14, "r²SCAN+rVV10": 0.15, "optB88-vdW": 0.09, "RPBE": 1.38}, {"member": "CO*, 6 in the cell, or 6.2 a nm²", "note": "The reactants are still whole on both sides of this saddle, so it only changes how they're bound. Its own record lists doubts.", "rev-vdW-DF2": 0.76, "r²SCAN+rVV10": 0.62, "optB88-vdW": 0.77, "RPBE": 2.58}, {"member": "Cl*, 7 in the cell, or 7.2 a nm²", "note": "Its own record lists doubts. ", "rev-vdW-DF2": 1.22, "r²SCAN+rVV10": 1.29, "optB88-vdW": 1.18, "RPBE": 2.98}, {"member": "O*, 12 in the cell, or 12.3 a nm²", "note": "Its own record lists doubts. ", "r²SCAN+rVV10": 2.65, "optB88-vdW": 2.44, "RPBE": 3.96}, {"member": "Si*, 14 in the cell, or 14.4 a nm²", "note": "Its own record lists doubts.", "rev-vdW-DF2": 0.32, "r²SCAN+rVV10": 0.52, "optB88-vdW": 0.2, "RPBE": 1.2}, {"member": "Ru*, 16 in the cell, or 16.5 a nm²", "note": "The saddle's mode hardly changes the reacting Cl–Si distance, so it's mainly another motion, such as a turn, a slide or an approach to the slab. Its own record lists doubts.", "rev-vdW-DF2": -0.61, "r²SCAN+rVV10": -1.04, "optB88-vdW": -0.65, "RPBE": 0.56}]}]}